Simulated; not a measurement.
{"material": "amorphous SiO₂/largely crystalline HfO₂ with an oxide layer of 75% Mg and 25% W", "family": "dipole layers between amorphous silica and largely crystalline hafnia", "design": {"dopant": "Mg", "codopant": "W", "share": 25}, "added_cations_1e14_per_cm2": {"Mg": 5.44, "W": 1.81}, "method": "Learned potentials made this structure. NEP89 quenched the two films, and PET-MAD relaxed them, and then, with every mass set to 25 u, melted the middle of the stack at 5000 K, held it at 3200 K for 4.5 ps, cooled it to 1400 K in 9 ps and then to 100 K, and relaxed it. r²SCAN at 500 eV (PAW, Γ point, dipole correction) then relaxed it for up to 12 steps, towards 0.12 eV/Å. Atoms tagged 0 stayed where the potentials put them, and those tagged 2 moved as one body. The undoped stacks' and crystalline oxides' values were calculated beforehand in the DFT code, with the same PAW files. A threshold shift is the vacuum step of a blank, which is the same stack with a layer of HfO₂, less this stack's.", "check_against_measurements": "This method missed its check: for six elements, differences between mean shifts were 0.32 V off, where 0.25 was allowed and predicting no change gives 0.44. That supports a large change's direction, and not its size. The other quantities are unchecked. No measured shift was compared for W.", "limits": "There is no silicon channel, gate metal or fixed charge, and the layer was put at the interface by hand. The potentials have no explicit long-range electrostatics. PET-MAD's energies favour large dipoles more than r²SCAN's do, so it probably exaggerates differences between layers. The slab's free faces can set its gap. The melt's height is fixed by an assumed volume for each oxide, which the added thickness mostly repeats.", "note": "This is one small glass. Its step scatters from glass to glass by 0.6 to 1.2 V, depending on the layer, so only the mean of many is a prediction. A state's shares are as the DFT code divides it among the atoms, and another division would give other shares.", "zero_of_the_shifts": "The blank only adds HfO₂ to HfO₂, which should shift nothing, yet its vacuum step lies 0.26 ± 0.05 V from that of the stack with no layer, for an unknown cause. So the zero of these shifts is unsure by about that much, and those from the blank were mostly more negative than the measured ones. This layer's mean shift is negative from the blank and positive from the stack with no layer, so the calculation doesn't show which way it moves a threshold.", "threshold_shift_of_all_cells_V": {"mean": -0.252, "standard_error": 0.067, "cells": 127, "mean_from_the_stack_with_no_layer": 0.016}, "r2SCAN": {"vacuum_step_hafnia_less_silica_eV": -1.25, "slab_gap_eV": 2.912, "highest_filled_state_shares": {"O": 0.93, "Si": 0.02, "Hf": 0.04, "Mg": 0.02, "W": 0.0}, "lowest_empty_state_shares": {"O": 0.36, "Si": 0.02, "Hf": 0.01, "Mg": 0.02, "W": 0.59}, "threshold_shift_V": -0.425, "largest_force_left_eV_per_angstrom": 0.049, "dopants": {"Mg": {"effective_coordination_number": 4.96, "oxygen_bond_angstrom": 2.077, "share_of_its_oxygens_on_Si": 0.3, "share_of_its_oxygens_on_Hf": 0.78}, "W": {"effective_coordination_number": 4.51, "oxygen_bond_angstrom": 1.849, "share_of_its_oxygens_on_Si": 0.22, "share_of_its_oxygens_on_Hf": 0.56}}, "Si_O_Si_bridges": 44, "oxygens_on_one_Si": 8, "O_O_bonds": 0}, "structure_from_the_learned_potentials": {"cell_angstrom": [10.5, 10.5, 29.0], "elements": "O O O Si O O O Si Si Si O O O O Si O O O O O O O O O O Si Si O O O Si Si O Si O O Si O O O Si Si Si O Si O O Si O O O O O O O O Si O Si O O Si Si O Si O Si Si O Si O O O Hf O O Hf O O Hf O O O Hf O O Hf Hf Hf O O Hf Hf O O O Hf Hf O O O O O O O Hf O Hf Hf Hf O O O O O O O Hf O O Hf O O Hf O Hf O O O Hf Hf O Hf O O O O O O O O Hf Hf O O Mg O O O O W O Mg Mg O O Mg O Mg O O O W Mg", "tags": "10011101101011011000001010011010111000100000101001110010001011000011011122122111111212222111221121222212211112121222111122112111111121211222212111111111111111111111", "positions_angstrom": [[6.338, 9.112, 15.551], [8.244, 7.063, 5.403], [1.873, 1.411, 7.222], [0.833, 9.551, 12.774], [0.443, 8.001, 12.578], [2.408, 6.379, 10.417], [1.326, 9.439, 7.491], [7.65, 6.05, 11.395], [9.894, 2.693, 9.851], [7.905, 9.722, 8.698], [6.788, 4.939, 12.211], [9.821, 8.393, 6.681], [7.692, 5.187, 15.472], [9.193, 10.333, 16.437], [4.308, 3.884, 6.611], [4.194, 0.815, 11.656], [5.401, 3.558, 10.491], [9.495, 9.501, 9.028], [7.973, 9.884, 5.488], [5.726, 4.216, 5.888], [7.394, 2.097, 5.755], [3.8, 10.243, 7.716], [10.239, 2.125, 13.426], [7.485, 3.846, 7.804], [7.57, 5.83, 9.776], [7.238, 3.66, 6.192], [0.405, 1.994, 6.971], [0.639, 2.451, 10.905], [8.832, 7.428, 14.397], [1.698, 5.361, 7.958], [6.24, 8.91, 11.36], [2.68, 9.256, 8.339], [2.823, 3.887, 10.431], [3.45, 9.928, 11.198], [8.863, 1.874, 10.876], [7.784, 0.582, 7.818], [1.443, 4.853, 6.428], [3.001, 4.612, 5.917], [4.148, 5.232, 12.166], [8.394, 4.509, 5.413], [8.338, 4.94, 8.662], [3.43, 1.327, 7.612], [1.965, 6.646, 8.897], [0.536, 7.417, 8.954], [5.348, 9.572, 14.349], [4.382, 4.26, 8.215], [9.427, 4.206, 9.625], [0.031, 8.687, 8.084], [7.431, 8.528, 7.66], [2.507, 9.792, 9.885], [4.658, 8.856, 10.965], [6.165, 9.463, 12.924], [0.649, 3.451, 6.335], [0.347, 5.81, 5.624], [7.048, 9.652, 10.116], [4.195, 2.248, 6.524], [9.213, 5.822, 5.939], [9.158, 5.789, 7.566], [2.65, 5.155, 11.459], [9.852, 1.128, 6.091], [2.439, 9.668, 12.464], [10.141, 1.58, 11.913], [8.248, 0.815, 6.264], [3.086, 7.684, 8.278], [8.273, 8.459, 6.244], [10.147, 2.132, 8.367], [4.21, 1.641, 13.078], [4.091, 3.403, 9.56], [3.798, 1.894, 9.084], [5.384, 4.177, 11.993], [10.437, 10.486, 11.823], [6.94, 7.481, 11.6], [9.251, 1.036, 21.321], [5.327, 9.873, 22.022], [0.93, 7.407, 15.082], [4.053, 2.73, 23.22], [5.526, 6.194, 21.709], [6.302, 0.619, 17.858], [9.585, 7.945, 20.812], [3.013, 4.932, 19.447], [10.376, 1.808, 17.557], [8.341, 2.621, 18.464], [10.03, 5.708, 19.697], [2.947, 7.756, 22.966], [2.736, 1.953, 13.589], [1.159, 4.406, 21.526], [5.42, 2.66, 21.679], [7.881, 0.994, 22.858], [0.489, 6.403, 21.509], [9.952, 7.379, 17.397], [3.903, 8.79, 14.661], [4.683, 0.957, 19.057], [2.707, 4.409, 22.829], [3.508, 9.711, 23.414], [8.972, 3.689, 20.927], [7.291, 6.906, 20.662], [0.088, 2.604, 21.786], [5.708, 5.63, 17.665], [6.126, 8.142, 22.511], [6.975, 5.981, 23.207], [3.913, 4.314, 21.184], [6.441, 4.379, 21.302], [3.23, 1.858, 18.001], [8.841, 9.515, 22.82], [1.252, 8.351, 22.056], [0.713, 5.929, 16.638], [2.731, 9.96, 19.218], [3.426, 7.115, 15.851], [10.112, 3.771, 18.966], [8.102, 7.615, 22.381], [1.509, 5.071, 12.573], [9.249, 2.663, 23.339], [1.443, 4.477, 18.158], [1.576, 2.739, 23.392], [1.677, 6.165, 23.27], [1.231, 0.748, 21.851], [9.692, 4.526, 17.096], [8.631, 7.075, 18.962], [4.731, 0.614, 14.314], [5.441, 2.656, 19.651], [10.338, 9.844, 21.258], [3.98, 7.784, 21.308], [10.39, 10.27, 19.268], [10.394, 1.363, 15.476], [6.264, 0.05, 23.597], [6.264, 9.101, 17.748], [8.005, 9.202, 18.819], [0.836, 2.419, 19.833], [2.13, 6.594, 20.085], [3.413, 8.088, 19.234], [1.491, 0.848, 18.375], [4.504, 8.079, 17.504], [8.013, 4.307, 22.705], [5.215, 9.445, 19.627], [6.544, 0.932, 21.293], [5.234, 6.281, 15.779], [7.596, 5.168, 18.496], [6.774, 2.746, 23.188], [9.405, 6.04, 22.717], [3.93, 0.934, 21.344], [4.132, 6.022, 23.228], [8.744, 0.553, 18.2], [2.806, 1.13, 22.99], [10.418, 5.145, 14.647], [0.667, 10.129, 14.289], [2.695, 3.557, 16.716], [5.207, 2.915, 13.005], [9.121, 6.033, 12.132], [3.979, 4.606, 17.772], [8.527, 2.439, 15.614], [7.982, 3.849, 16.568], [7.106, 7.275, 17.434], [2.628, 0.092, 14.788], [7.104, 7.14, 15.411], [1.314, 2.697, 15.61], [6.243, 3.664, 17.057], [1.329, 3.521, 13.804], [1.496, 10.486, 16.539], [0.12, 8.907, 16.196], [2.475, 5.342, 15.658], [2.233, 7.231, 17.514], [4.777, 6.213, 19.498], [10.178, 6.611, 13.622], [7.183, 3.618, 19.607]]}, "structure_after_r2SCAN": {"cell_angstrom": [10.5, 10.5, 29.0], "elements": "O O O Si O O O Si Si Si O O O O Si O O O O O O O O O O Si Si O O O Si Si O Si O O Si O O O Si Si Si O Si O O Si O O O O O O O O Si O Si O O Si Si O Si O Si Si O Si O O O Hf O O Hf O O Hf O O O Hf O O Hf Hf Hf O O Hf Hf O O O Hf Hf O O O O O O O Hf O Hf Hf Hf O O O O O O O Hf O O Hf O O Hf O Hf O O O Hf Hf O Hf O O O O O O O O Hf Hf O O Mg O O O O W O Mg Mg O O Mg O Mg O O O W Mg", "tags": "10011101101011011000001010011010111000100000101001110010001011000011011122122111111212222111221121222212211112121222111122112111111121211222212111111111111111111111", "positions_angstrom": [[6.41, 8.884, 15.33], [8.244, 7.063, 5.403], [1.873, 1.411, 7.222], [0.845, 9.376, 12.521], [0.529, 7.828, 12.263], [2.468, 6.382, 10.396], [1.326, 9.439, 7.491], [7.647, 6.001, 11.354], [9.894, 2.703, 9.828], [7.905, 9.722, 8.698], [6.763, 4.936, 12.205], [9.821, 8.393, 6.681], [7.782, 4.942, 15.154], [9.206, 10.029, 16.159], [4.308, 3.884, 6.611], [4.286, 0.734, 11.606], [5.388, 3.543, 10.503], [9.495, 9.501, 9.028], [7.973, 9.884, 5.488], [5.726, 4.216, 5.888], [7.394, 2.097, 5.755], [3.8, 10.243, 7.716], [10.315, 1.944, 13.268], [7.485, 3.846, 7.804], [7.511, 5.804, 9.74], [7.238, 3.66, 6.192], [0.405, 1.994, 6.971], [0.673, 2.422, 10.816], [9.068, 7.308, 14.242], [1.698, 5.361, 7.958], [6.265, 8.862, 11.295], [2.68, 9.256, 8.339], [2.816, 3.879, 10.396], [3.515, 9.87, 11.155], [8.893, 1.811, 10.804], [7.784, 0.582, 7.818], [1.443, 4.853, 6.428], [3.001, 4.612, 5.917], [4.11, 5.15, 12.207], [8.394, 4.509, 5.413], [8.338, 4.94, 8.662], [3.43, 1.327, 7.612], [1.965, 6.646, 8.897], [0.536, 7.417, 8.954], [5.388, 9.434, 14.212], [4.382, 4.26, 8.215], [9.424, 4.216, 9.63], [0.031, 8.687, 8.084], [7.431, 8.528, 7.66], [2.526, 9.788, 9.877], [4.682, 8.76, 10.9], [6.218, 9.481, 12.802], [0.649, 3.451, 6.335], [0.347, 5.81, 5.624], [7.05, 9.646, 10.089], [4.195, 2.248, 6.524], [9.213, 5.822, 5.939], [9.158, 5.789, 7.566], [2.659, 5.139, 11.412], [9.852, 1.128, 6.091], [2.482, 9.599, 12.406], [10.21, 1.451, 11.758], [8.248, 0.815, 6.264], [3.086, 7.684, 8.278], [8.273, 8.459, 6.244], [10.147, 2.132, 8.367], [4.28, 1.555, 13.036], [4.098, 3.396, 9.552], [3.798, 1.894, 9.084], [5.383, 4.128, 12.018], [10.54, 10.375, 11.555], [6.988, 7.452, 11.581], [9.339, 0.677, 20.955], [5.416, 9.513, 21.656], [1.174, 7.138, 14.76], [4.142, 2.371, 22.854], [5.615, 5.834, 21.343], [6.371, 0.274, 17.563], [9.673, 7.584, 20.447], [3.113, 4.582, 19.081], [10.404, 1.465, 17.304], [8.362, 2.314, 18.103], [10.11, 5.356, 19.319], [3.035, 7.396, 22.6], [2.795, 1.897, 13.458], [1.247, 4.047, 21.16], [5.509, 2.3, 21.313], [7.969, 0.634, 22.492], [0.577, 6.043, 21.143], [10.057, 7.046, 17.037], [3.976, 8.589, 14.428], [4.73, 0.606, 18.716], [2.795, 4.05, 22.463], [3.596, 9.351, 23.048], [9.066, 3.336, 20.558], [7.382, 6.537, 20.297], [0.176, 2.245, 21.42], [5.761, 5.345, 17.248], [6.214, 7.782, 22.145], [7.064, 5.621, 22.841], [4.001, 3.954, 20.818], [6.529, 4.019, 20.936], [3.301, 1.522, 17.656], [8.929, 9.155, 22.454], [1.34, 7.991, 21.69], [0.811, 5.563, 16.382], [2.828, 9.609, 18.854], [3.462, 6.803, 15.491], [10.182, 3.39, 18.622], [8.19, 7.255, 22.015], [1.445, 5.069, 12.455], [9.338, 2.304, 22.973], [1.526, 4.127, 17.83], [1.664, 2.38, 23.026], [1.765, 5.805, 22.904], [1.319, 0.388, 21.485], [9.754, 4.197, 16.793], [8.725, 6.737, 18.608], [4.732, 0.47, 14.252], [5.493, 2.308, 19.288], [10.426, 9.484, 20.892], [4.068, 7.424, 20.942], [10.482, 9.906, 18.926], [10.394, 1.091, 15.22], [6.352, -0.309, 23.231], [6.347, 8.758, 17.482], [8.096, 8.856, 18.532], [0.954, 2.074, 19.49], [2.225, 6.226, 19.756], [3.498, 7.721, 18.887], [1.561, 0.494, 18.048], [4.604, 7.708, 17.164], [8.101, 3.947, 22.339], [5.287, 9.085, 19.313], [6.632, 0.572, 20.927], [5.294, 6.016, 15.364], [7.636, 4.844, 18.102], [6.862, 2.386, 22.822], [9.494, 5.68, 22.351], [4.019, 0.574, 20.978], [4.22, 5.662, 22.862], [8.785, 0.231, 17.918], [2.894, 0.77, 22.624], [10.442, 4.929, 14.429], [0.566, 9.863, 14.038], [2.819, 3.186, 16.377], [5.28, 2.835, 13.0], [9.145, 5.915, 11.994], [4.056, 4.301, 17.388], [8.545, 2.15, 15.282], [8.03, 3.573, 16.23], [7.208, 6.97, 17.078], [2.634, -0.188, 14.529], [7.218, 6.899, 15.066], [1.306, 2.413, 15.437], [6.279, 3.377, 16.649], [1.379, 3.419, 13.732], [1.528, 10.158, 16.226], [0.082, 8.591, 15.789], [2.525, 4.972, 15.288], [2.354, 6.819, 17.214], [4.867, 5.87, 19.13], [10.358, 6.417, 13.396], [7.204, 3.317, 19.217]]}, "run_times": ["melt and quench of 2 cells with the learned potential PET-MAD, 64 runs (164 atoms): 1,999 to 5,488 s each on 4 vCPUs (AMD EPYC, Intel Xeon).", "r²SCAN relaxation, 128 runs (164 atoms): 104 to 896 s each on 16 vCPUs (AMD EPYC, Intel Xeon).", "HSE06 single point, 4 runs (164 atoms): 408 to 715 s each on 16 vCPUs (AMD EPYC, Intel Xeon)."]}